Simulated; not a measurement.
{"formula": "Ba6Y2W3O18", "space_group": "R-3m", "property": "large polarons", "method": {"name": "r²SCAN, by Fröhlich's model and Feynman's solution of it, from the band masses, the Born charges and the vibrations at Γ", "program": "dft", "known_error": "In our tests on six simple semiconductors and halides, the electrons' coupling lay within 20% of the value that follows from measurements in five (listed by Devreese, arXiv:cond-mat/0004497) and was half of it in CuCl (whose measured phonon we took from memory), and holes, edges of d or f bands and compounds of Pb, Bi or Po weren't tested."}, "notes": ["Spin–orbit coupling is left out. Where an edge is made of the levels of W, other than s levels, it can change that carrier's mass severalfold, and the other values change with the mass.", "Masses are in electron masses, at the polar phonons' energy from each band edge, and α is the Fröhlich coupling. The model leaves out short-range forces, which can trap a carrier whatever its α.", "Here k is in the reciprocal vectors of the cell that is given.", "The remaining notes are on the crystal's structure and ground state.", "In a wide-gap oxide of Ti, V, Nb, Ta, Mo or W, the gap in r²SCAN is typically 0 to 15% below the measured edge of absorption, by our tests."], "values": {"electron_frohlich_coupling": 5.75, "electron_polaron_binding_meV": null, "electron_polaron_mass_m_e": null, "hole_frohlich_coupling": null, "hole_polaron_binding_meV": null, "hole_polaron_mass_m_e": null, "mean_longitudinal_polar_phonon_meV": 58}, "structure": {"cell": {"a": 5.894, "c": 42.906}, "sites": [["Ba", "6c", 0, 0, 0.0884], ["Ba", "6c", 0, 0, 0.1872], ["Ba", "6c", 0, 0, 0.3639], ["Y", "6c", 0, 0, 0.2752], ["W", "3a", 0, 0, 0], ["W", "6c", 0, 0, 0.4491], ["O", "18h", 0.1531, 0.8469, 0.4186], ["O", "18h", 0.1546, 0.8454, 0.9743], ["O", "18h", 0.1579, 0.8421, 0.5302]], "relaxed_in": "r²SCAN", "starting_structure": "a guess, made by putting other elements into another crystal's structure, and relaxing or resizing it with learned potentials"}, "ground_state": {"method": "r²SCAN", "program": "dft", "energy_above_hull_meV_per_atom": 0, "magnetic_order": "none"}, "notes_on_the_results": {"notes": ["ε∞ is 4.35 and ε₀ is 31.7, and 1/ε∞ − 1/ε₀, as a mean over directions, is 0.198. The longitudinal polar modes that screen most lie between 19 and 94 meV. One mean stands for them only roughly.", "Electrons, at the zone-boundary point k = (0.5, 0, 0.5): the conductivity mass is 1.7, and α uses ⟨√m⟩² = 3.3. Summed over the polar modes, α is 5.75, and with a mean phonon of 58 meV the length √(ħ/2mω) is 4.4 Å. The polaron is bound by 371 meV, and its mass is 37. With the band's anisotropy, the coupling adds to the polaron's mass, to first order, as α = 9.70 would in a round band. By direction and band, the masses run from about 0.64 to 67 or more, so one mass stands for them only roughly. The polaron's binding and mass count as no value, since so strongly coupled a carrier may well trap itself and hop, which a large polaron's model doesn't describe. Another valley at Γ, 0.07 eV further from the gap, is left out.", "Holes, at Γ: the conductivity mass is 4.3, and α uses ⟨√m⟩² = 4.2. Summed over the polar modes, α is 6.46, and with a mean phonon of 58 meV the length √(ħ/2mω) is 4.0 Å. The polaron is bound by 427 meV, and its mass is 61. With the band's anisotropy, the coupling adds to the polaron's mass, to first order, as α = 7.73 would in a round band. By direction and band, the masses run from about 1.5 to 12 or more, so one mass stands for them only roughly. The polaron's binding and mass are unsure, since so strongly coupled a carrier may well trap itself and hop, which a large polaron's model doesn't describe. Many carriers would lie further from the edge than the band was followed, so the conductivity mass and the polaron's mass are rough. None of these numbers for the holes counts as a value, since in some directions their band turns back short of the energy at which its mass is fitted, so that the fitted masses jump from one direction to the next.", "Each band within 0.12 eV of an edge is calculated out to 0.4 Å⁻¹ from it, and interpolated smoothly between the calculated directions. The conductivity mass is from the carriers' mean squared speed in those bands, by Boltzmann's weights. Their kT is set to two fifths of the phonons' energy, so that a parabolic band's current would be carried at that energy.", "For the coupling and the range of masses, a band is taken as a parabola in each direction, which understates α and the polaron's mass where it flattens further out. Where it doesn't reach the phonons' energy, the parabola is fitted where it comes nearest to that, and is rough. In the coupling, a split-off band counts by its Boltzmann factor at 300 K, or is left out if it's over 0.04 eV away and flat in some direction. A polaron's mass is the conductivity mass times the factor that Feynman's whole solution gives for the ellipsoid that best fits its band."]}, "run_times": {"this_property": ["r²SCAN DFPT Γ-point phonons, permittivity and Born charges with their ground state (29 atoms, 25 k-points, further k-points of its own for the field's response): 84 s on 16 vCPUs (AMD EPYC).", "r²SCAN single point with band energies, 2 runs (29 atoms, 25 k-points): 15 s (bands at 56 k-points) and 27 s (bands at 98 k-points) on 16 vCPUs (AMD EPYC).", "r²SCAN single point with band energies, 2 runs (29 atoms, 25 k-points, bands at 9 k-points): 15 to 16 s each on 4 vCPUs (AMD EPYC).", "Together these used 36 vCPU-minutes."]}}